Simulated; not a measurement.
{"formula": "ZrSi2", "space_group": "Cmcm", "property": "Seebeck coefficient against doping and temperature", "of": {"carriers": "holes"}, "method": {"name": "Boltzmann equation at a constant relaxation time, on HSE06's bands with spin–orbit coupling, as our own script fitted them to its levels and r²SCAN's", "program": "The DFT code and BoltzTraP2 26.3.1", "known_error": "In our tests on five undoped semimetals at 300 K, it had the wrong sign in two, and missed the measured coefficients by 8 to 79 μV/K, while it gave another, Fe₂VAl, a false gap of about 1 eV. In later tests with the DFT code on ScAs and WSi₂, whose bands overlap by over 1 eV, it had the right signs, and missed their small coefficients by up to 7 μV/K. Our only test on a doped crystal whose bands overlap by over 0.1 eV in r²SCAN was Cu₃SbSe₄, which is really a semiconductor, and there it missed measured coefficients by up to 370 μV/K."}, "notes": ["Each mass is that of one parabolic band with as many holes and the same conductivity or Seebeck coefficient. Those are of the holes alone, and count the undoped crystal's own among them. The Seebeck mass is null where no such band was found.", "The values without an axis are for grains of all orientations side by side.", "While one sign of carrier conducts, the coefficient depends on how the relaxation time changes with energy, and not on its length. The second set of values has scattering in proportion to the density of states, which in doped crystals missed measurements by more, nearly always falling short, and sometimes had the wrong sign. Among undoped semimetals it had the measured sign in CoSi, NbP, NbAs, TaAs and ScAs, but on r²SCAN's bands not in Fe₂VAl.", "Doping only moves the Fermi level in the static crystal's bands, which is crude at 10²¹ per cm³. Phonon drag and polarons are left out, and whether the crystal can be so doped or so heated isn't calculated."], "caution": "Some of these results are doubtful; see the notes after them.", "structure": {"cell": {"a": 3.687, "b": 14.87, "c": 3.666}, "sites": [["Zr", "4c", 0, 0.1059, 0.25], ["Si", "4c", 0, 0.4483, 0.25], ["Si", "4c", 0, 0.7497, 0.25]], "relaxed_in": "r²SCAN", "starting_structure": "a measured one from the Crystallography Open Database"}, "values": {"seebeck_coefficient_microvolt_per_K": null}, "ground_state": {"method": "r²SCAN", "program": "dft", "energy_above_hull_meV_per_atom": 0, "magnetic_order": "none"}, "notes_on_the_results": {"notes": ["The interpolation misses further points by about 24 meV, which is more than our check allows. So the figures are only a guide, and aren't counted as this crystal's values.", "The bands are r²SCAN's, corrected by a fit to HSE06's own levels at 93 k-points. Near the edges the fit misses a point that is left out of it by about 8 meV, on average.", "The bands have an overlap of 1.26 eV, against an overlap of 1.15 eV in r²SCAN with spin–orbit coupling. A narrow gap or an overlap can change much with the method, and these results with it.", "Within 0.3 eV of their top, the valence bands have maxima at a point near k = (0.08, 0.99, 0) (2 valleys) and at a point near k = (0.15, 0.48, 0) (4 valleys, 0.24 eV lower). Here k is in the reciprocal axes of the conventional cell. Valleys with a barrier of under 15 meV between them count as one.", "BoltzTraP2 interpolated the bands from 814 k-points that symmetry leaves distinct, and misses further points in and around the overlap by about 24 meV.", "If the real crystal has a gap, even HSE06 may leave it too narrow or closed, since the structure was relaxed without one, which can move the bonds that set it.", "The undoped crystal's own electrons and holes change the coefficient by 10 μV/K or more up to 10²¹ per cm³ at 300 K, up to 10²¹ at 600 K and up to 10²¹ at 900 K, and the second set's often at heavier doping and lower temperature too. Those values, of which some even have their sign reversed, hang on the overlap, and on giving electrons and holes the same relaxation time.", "The undoped values hang on the overlap, and the coefficient above all on the assumption that electrons and holes have the same relaxation time. At 300, 600 and 900 K the two sets disagree even in its sign, so the bands alone don't settle it.", "No doping that was calculated gives the coefficient the carriers' own sign, so they have no power factor."]}, "run_times": {"this_property": ["r²SCAN+SOC single point with band energies, 9 runs (6 atoms, 512 k-points): from 7 s (bands at 2 k-points) to 14 s (bands at 215 k-points) on 16 vCPUs (AMD EPYC), summing to 97 s.", "Gaussian-process model of a hybrid's correction to the bands, 4 runs: 1 s each on 4 vCPUs (Intel Xeon), summing to 4 s.", "HSE06+SOC single point with band energies, 3 runs (6 atoms, 100 k-points, light settings): from 3.9 min (bands at 20 k-points) to 8.0 min (bands at 26 k-points) on 16 vCPUs (AMD EPYC), summing to 17 min.", "BoltzTraP2, band interpolation and Boltzmann transport (6 atoms, 8 bands, 814 irreducible k-points): 36 s on 4 vCPUs (Intel Xeon).", "BoltzTraP2, band interpolation and search for valleys (6 atoms, 8 bands, 814 irreducible k-points): 30 s on 4 vCPUs (Intel Xeon).", "Together these used 5.1 vCPU-hours."]}}